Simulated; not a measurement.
{"material": "amorphous HfSiO₄", "defect": "interstitial C", "method": "These results are calculated by density functional theory, in the hybrid HSE06 unless a key names another functional. The film is modelled by 6 periodic cells, with no surface, which were chosen from 8 for a low energy, a wide gap and few dangling bonds. First the learned potential PET-MAD-S 1.6 quenched them from the melt at about 70 K/ps, with springs to keep hot anions from pairing. r²SCAN then aged each by keeping whichever of over 100 local disturbances lowered it, and r²SCAN+rVV10 relaxed it to zero stress. Plain r²SCAN then relaxed its atoms once more. Each site is a random hollow of a cell. The film only relaxes about the defect, and isn't melted or annealed with it, so an impurity that was there during growth may be bonded otherwise. The search can move the defect by a bond or more, and to another place at each charge. Our plane-wave PAW DFT code relaxed each charge at fixed volume and spin, first in r²SCAN (500 eV) from distorted starts and from the neighbouring charges' structures, and then in HSE06 (450 eV) from the best of those, at Γ. Spin–orbit coupling and zero-point motion are left out. Charged cells have Kumagai and Oba's correction, and vertical levels that of Gake et al., both in our own code, with the film's dielectric constants from perturbation theory in r²SCAN, at Γ in one to three of its cells.", "known_error": "In our tests, mostly on vacancies, H and main-group guests in oxides and nitrides, a site's thermodynamic level in HSE06 moved by 0.05 eV in VASP at the same structures (root mean square), by 0.2 in a cell four times as large, and by 0.2 with 60% more starts, which moved a mean of six sites by 0.1. Most hardly moved, and a few by 1 eV or more. Those starts moved HSE06's vertical levels by 0.4 eV, and formation energies in both HSE06 and r²SCAN by 0.2, apart from two sites in Si₃N₄. Where we compared them, HSE06's gaps of such cells lay from about 1.5 eV under measured ones (SiO₂ and AlN) to about 1 over (Nb₂O₅), so whether a level near an edge is in a real film's gap isn't settled.", "check_against_measurements": "In HSE06, eleven vertical levels in amorphous oxides were 0.9 eV from measured absorption, photoemission and detrapping energies (root mean square), which misses our bar of 0.6, though an absorption also has the attraction that these leave out. The error in a change was 1.2 eV, against 2.1 for predicting none. HSE06's thermodynamic levels in two silicate glasses failed against redox potentials in melts: under 80% of pairs were in order, and changes were worse than predicting none. A melt compensates each charge and these cells don't, and the errors follow the defect's charge, by about 1 eV for each unit.", "definitions": "A level is the Fermi level at which two relaxed charges are equal in energy, whatever barrier lies between them. A vertical level keeps the atoms of its first charge, and has no attraction between electron and hole. Each method's edges are its own highest filled and lowest empty levels of the same cell with nothing added. They can be tail states, and they and the film's own traps can lie on the miscoordinated atoms that a fast quench leaves. U is the level at which a charge gains an electron less that at which it loses one. It is given only at sites where every carrier is on or beside the defect, and the spin on the C changes in both steps with no bond between anions made or broken, so its mean needn't be the difference of the mean levels. A carrier counts as spread if under about half of it lies in a sphere of 15 atoms' volume. So small a cell can't hold a shallow, hydrogen-like state. A state with no unpaired electron is spin-restricted. Each method has its own state of each charge, which is the lowest that it found, except that one with a spread carrier has to be 0.7 eV lower to count, and one with a carrier trapped elsewhere 0.5 eV. Charges that weren't tried can be lower, as the film itself can trap further carriers. A bond is any contact within 0.45 Å of the covalent radii's sum that no third atom bridges at over 80°. Formation energies have the Fermi level at the method's own valence edge, and exchange atoms with graphite. They leave out what the glass itself gained, where undoing the defect shows a gain. If the C held all the change, its formal valence would be the charge. An atom's spin or share is that in its Voronoi cell.", "charges_tried": ["+3", "+2", "+1", "0", "−1", "−2", "−3"], "charges_left_out_as_too_large_for_the_cell": ["+4", "−4"], "site": "1 of 6", "place_angstrom": [4.54, 5.86, 0.99], "the_host_cells_atoms_by_number_of_bonds_in_r2scan": {"Hf": {"5": 2, "6": 12, "7": 2, "8": 2}, "O": {"2": 36, "3": 31, "4": 5}, "Si": {"4": 17, "5": 1}}, "structure_before_relaxing_made_from_the_r2scan_host": {"lattice_angstrom": [[11.572, 0.355, 0.356], [0.357, 11.033, -0.283], [0.352, -0.285, 11.253]], "positions_angstrom": {"Hf1": [3.25, 3.2, 6.67], "Hf2": [8.77, 5.44, 6.01], "Hf3": [0.59, 6.2, 6.61], "Hf4": [2.67, 8.62, 6.15], "Hf5": [2.84, 6.57, 9.41], "Hf6": [0.67, 9.71, -0.12], "Hf7": [3.5, 2.41, 3.36], "Hf8": [0.32, 1.63, 1.77], "Hf9": [6.57, 3.13, 6.55], "Hf10": [3.47, 0.75, 0.31], "Hf11": [0.49, 3.52, 4.79], "Hf12": [5.27, 6.72, 6.67], "Hf13": [10.59, 7.65, 10.1], "Hf14": [1.68, 0.74, 9.2], "Hf15": [11.48, 4.37, 10.07], "Hf16": [1.31, 0.48, 5.88], "Hf17": [6.05, 4.79, 9.26], "Hf18": [9.54, 1.51, 6.75], "O19": [0.95, 11.45, 3.17], "O20": [2.25, 2.2, 5.0], "O21": [1.36, 9.3, 1.7], "O22": [9.23, 7.22, 6.86], "O23": [10.44, 0.63, 1.52], "O24": [2.72, 4.37, 1.02], "O25": [3.57, 7.61, -0.39], "O26": [12.03, 2.6, 9.55], "O27": [6.79, 7.86, 6.3], "O28": [2.51, 6.87, 7.48], "O29": [1.27, 7.74, 10.05], "O30": [8.77, 8.81, 4.76], "O31": [7.35, 1.3, 6.93], "O32": [4.82, 6.25, 8.56], "O33": [0.79, 5.78, 1.98], "O34": [4.19, 7.6, 5.08], "O35": [7.98, 6.93, 1.69], "O36": [8.7, 7.55, 10.51], "O37": [-0.24, 2.93, 3.08], "O38": [8.14, 6.01, 4.29], "O39": [10.87, 5.4, 5.78], "O40": [4.35, 8.7, 7.47], "O41": [11.38, 2.32, 6.17], "O42": [5.96, 10.83, 7.88], "O43": [2.33, 1.64, 7.45], "O44": [4.88, 3.63, 7.69], "O45": [1.59, -0.82, 7.57], "O46": [10.54, 9.04, 8.75], "O47": [7.94, 2.31, 10.97], "O48": [0.63, 8.27, 6.69], "O49": [7.37, 4.51, 2.29], "O50": [1.61, 0.21, 11.35], "O51": [9.88, 5.38, 2.55], "O52": [4.13, 5.16, 5.46], "O53": [1.75, 9.58, 4.54], "O54": [8.53, -0.8, 2.84], "O55": [9.13, 0.39, 5.13], "O56": [3.86, 10.68, 9.33], "O57": [8.26, 9.83, 7.06], "O58": [7.31, 3.33, 8.68], "O59": [2.26, 4.65, 9.83], "O60": [8.8, 3.46, 6.42], "O61": [4.78, 4.02, 10.45], "O62": [3.35, 6.24, 2.9], "O63": [3.01, 2.12, 10.37], "O64": [1.59, 4.37, 6.51], "O65": [11.44, 6.11, 8.83], "O66": [4.05, 9.95, 0.64], "O67": [9.31, 1.62, 8.73], "O68": [11.15, 5.99, 11.46], "O69": [11.04, 9.53, 3.81], "O70": [12.18, 10.65, 9.55], "O71": [4.76, 1.98, 5.74], "O72": [7.08, 1.96, 2.25], "O73": [11.33, 11.1, 6.94], "O74": [7.05, 5.64, 10.69], "O75": [2.15, 4.15, 3.54], "O76": [9.59, 4.01, 9.84], "O77": [5.38, 1.24, 0.36], "O78": [3.33, -0.32, 5.83], "O79": [6.33, 10.63, 5.29], "O80": [10.3, 9.41, 0.4], "O81": [6.86, 3.3, 4.59], "O82": [6.02, 8.14, 0.68], "O83": [4.99, 3.48, 2.77], "O84": [5.7, 8.91, 9.7], "O85": [4.37, 0.65, 3.6], "O86": [2.46, 1.77, 1.84], "O87": [7.9, 0.17, 0.53], "O88": [1.85, 6.72, 5.0], "O89": [11.48, 3.96, 0.87], "O90": [6.81, 5.27, 6.91], "Si91": [6.59, 3.31, 3.01], "Si92": [7.07, 10.86, 6.71], "Si93": [3.26, 3.67, 10.72], "Si94": [2.26, 5.2, 2.3], "Si95": [9.12, -0.37, 1.41], "Si96": [0.91, 9.81, 3.16], "Si97": [11.12, 5.43, 1.56], "Si98": [4.96, 9.76, 8.54], "Si99": [8.31, 8.41, 6.26], "Si100": [9.52, 10.05, 4.04], "Si101": [4.74, 8.7, -0.11], "Si102": [7.26, 7.19, 0.26], "Si103": [11.75, 9.94, 8.05], "Si104": [6.94, 1.49, 0.7], "Si105": [8.58, 2.77, 9.56], "Si106": [3.35, 6.29, 4.53], "Si107": [4.61, 0.39, 5.17], "Si108": [8.31, 5.74, 2.7], "C109": [4.54, 5.86, 0.99]}}, "gap_in_hse06_ev": 5.88, "gap_in_r2scan_ev": 4.72, "levels": [{"charges": "+3/+2", "above_valence_edge_in_hse06_ev": 0.55, "below_conduction_edge_in_hse06_ev": 5.33, "above_valence_edge_in_r2scan_ev": -0.25}, {"charges": "+2/+1", "above_valence_edge_in_hse06_ev": 3.35, "below_conduction_edge_in_hse06_ev": 2.53, "above_valence_edge_in_r2scan_ev": 2.31}, {"charges": "+1/0", "above_valence_edge_in_hse06_ev": 2.73, "below_conduction_edge_in_hse06_ev": 3.15, "above_valence_edge_in_r2scan_ev": 1.94}, {"charges": "0/−1", "above_valence_edge_in_hse06_ev": 4.24, "below_conduction_edge_in_hse06_ev": 1.64, "above_valence_edge_in_r2scan_ev": 3.3}, {"charges": "−1/−2", "above_valence_edge_in_hse06_ev": 4.45, "below_conduction_edge_in_hse06_ev": 1.43, "above_valence_edge_in_r2scan_ev": 3.65, "notes_on_hse06": ["Here neither charge is the lowest anywhere in the gap."]}, {"charges": "−2/−3", "above_valence_edge_in_hse06_ev": 3.59, "below_conduction_edge_in_hse06_ev": 2.28, "above_valence_edge_in_r2scan_ev": 2.6}, {"charges": "+2/0", "above_valence_edge_in_hse06_ev": 3.04, "below_conduction_edge_in_hse06_ev": 2.84, "above_valence_edge_in_r2scan_ev": 2.13}, {"charges": "−1/−3", "above_valence_edge_in_hse06_ev": 4.02, "below_conduction_edge_in_hse06_ev": 1.86, "above_valence_edge_in_r2scan_ev": 3.13}, {"charges": "0/−3", "above_valence_edge_in_hse06_ev": 4.09, "below_conduction_edge_in_hse06_ev": 1.79, "above_valence_edge_in_r2scan_ev": 3.19}], "vertical_levels": [{"from_charge": "+3", "to_charge": "+2", "above_valence_edge_in_hse06_ev": 4.35, "below_conduction_edge_in_hse06_ev": 1.53}, {"from_charge": "+2", "to_charge": "+1", "above_valence_edge_in_hse06_ev": 5.49, "below_conduction_edge_in_hse06_ev": 0.39}, {"from_charge": "+1", "to_charge": "+2", "above_valence_edge_in_hse06_ev": 0.01, "below_conduction_edge_in_hse06_ev": 5.87}, {"from_charge": "+1", "to_charge": "0", "above_valence_edge_in_hse06_ev": 4.47, "below_conduction_edge_in_hse06_ev": 1.41}, {"from_charge": "0", "to_charge": "+1", "above_valence_edge_in_hse06_ev": 1.06, "below_conduction_edge_in_hse06_ev": 4.82}, {"from_charge": "0", "to_charge": "−1", "above_valence_edge_in_hse06_ev": 5.89, "below_conduction_edge_in_hse06_ev": -0.01, "notes_on_hse06": ["Here it lies within the conduction band."]}, {"from_charge": "−1", "to_charge": "0", "above_valence_edge_in_hse06_ev": 1.96, "below_conduction_edge_in_hse06_ev": 3.92}, {"from_charge": "−1", "to_charge": "−2", "above_valence_edge_in_hse06_ev": 5.62, "below_conduction_edge_in_hse06_ev": 0.26}, {"from_charge": "−2", "to_charge": "−1", "above_valence_edge_in_hse06_ev": 2.91, "below_conduction_edge_in_hse06_ev": 2.97}, {"from_charge": "−3", "to_charge": "−2", "above_valence_edge_in_hse06_ev": 1.55, "below_conduction_edge_in_hse06_ev": 4.33}], "u_by_charge_in_hse06_ev": {"+2": 2.8, "+1": -0.63, "0": 1.51, "−1": 0.22, "−2": -0.86}, "states_in_hse06": [{"charge": "+3", "unpaired_electrons": 1, "carriers": "on or beside the defect", "lowest_of_the_charges_tried_at_fermi_levels": "below 0.55 eV", "formation_energy_in_r2scan_ev": 0.25, "correction_included_in_hse06_ev": 1.95, "bonds_of_the_added_C": "O at 1.35, O at 1.37, O at 1.39 Å", "atoms_with_most_spin": [{"atom": "C109", "spin": 0.69}], "unpaired_electrons_tried_in_either_method": [1], "starts": {"HSE06": 1, "r²SCAN": 21}, "largest_force_ev_per_angstrom": 0.023, "relaxed_positions_of_atoms_that_moved_over_0.15_angstrom": {"Hf4": [2.49, 8.61, 6.21], "Hf7": [3.51, 2.59, 3.2], "Hf9": [6.66, 3.07, 6.43], "Hf12": [5.24, 6.86, 6.58], "Hf13": [10.41, 7.51, 10.22], "Hf14": [1.59, 0.62, 9.02], "Hf16": [1.54, 0.5, 5.68], "Hf17": [6.09, 4.81, 8.89], "O20": [2.38, 2.3, 4.95], "O24": [2.75, 4.45, 1.15], "O25": [4.07, 7.22, -0.12], "O29": [1.75, 7.82, 10.14], "O32": [4.91, 6.42, 8.53], "O34": [4.05, 7.68, 5.11], "O35": [7.79, 6.91, 1.88], "O36": [8.53, 7.19, 10.55], "O38": [8.05, 5.89, 4.34], "O41": [11.46, 2.19, 6.18], "O44": [4.9, 3.65, 7.85], "O45": [1.62, -0.66, 7.35], "O46": [10.25, 8.89, 8.89], "O47": [7.79, 2.17, 10.88], "O48": [0.57, 8.2, 6.94], "O49": [7.51, 4.38, 2.23], "O50": [1.6, 0.27, 11.2], "O58": [7.48, 3.48, 8.72], "O61": [4.67, 4.74, 10.58], "O63": [3.41, 2.33, 10.44], "O66": [3.76, 9.87, 0.49], "O67": [9.44, 1.73, 8.73], "O70": [12.15, 10.47, 9.44], "O71": [4.86, 2.03, 5.88], "O73": [10.98, 10.86, 7.03], "O74": [6.47, 5.86, 11.03], "O76": [9.6, 3.96, 10.13], "O77": [5.38, 0.95, 0.34], "O78": [3.43, -0.21, 5.6], "O81": [6.81, 3.19, 4.49], "O82": [6.14, 8.54, 0.77], "O83": [5.06, 3.56, 2.57], "O84": [5.53, 8.86, 9.67], "O85": [4.54, 0.96, 3.55], "Si93": [3.23, 3.83, 10.85], "Si94": [2.19, 5.33, 2.39], "Si102": [7.15, 7.32, 0.49], "Si103": [11.36, 9.78, 8.14], "Si104": [6.94, 1.31, 0.64], "Si107": [4.74, 0.54, 5.09], "C109": [4.8, 6.08, 0.09]}}, {"charge": "+2", "unpaired_electrons": 0, "carriers": "on or beside the defect", "lowest_of_the_charges_tried_at_fermi_levels": "above 0.55 eV and below 3.04 eV", "formation_energy_in_r2scan_ev": 0.0, "correction_included_in_hse06_ev": 0.84, "bonds_of_the_added_C": "O at 1.24, O at 1.30, Si at 1.88 Å", "unpaired_electrons_tried_in_either_method": [0, 2], "starts": {"HSE06": 1, "r²SCAN": 31}, "largest_force_ev_per_angstrom": 0.028, "relaxed_positions_of_atoms_that_moved_over_0.15_angstrom": {"Hf2": [8.76, 5.44, 6.17], "Hf3": [0.55, 6.08, 6.73], "Hf4": [2.49, 8.57, 6.27], "Hf7": [3.6, 2.51, 3.29], "Hf9": [6.64, 3.1, 6.09], "Hf13": [10.54, 7.44, 10.3], "Hf14": [1.66, 0.62, 9.07], "Hf15": [11.63, 4.25, 10.22], "Hf16": [1.51, 0.46, 5.68], "Hf17": [5.94, 4.52, 8.91], "O25": [3.77, 6.87, -0.13], "O29": [1.45, 7.69, 10.16], "O34": [4.04, 7.62, 5.16], "O35": [7.96, 7.22, 2.12], "O36": [8.69, 6.99, 10.74], "O38": [8.19, 5.9, 4.41], "O39": [10.84, 5.29, 5.93], "O41": [11.44, 2.17, 6.18], "O42": [5.79, 10.86, 7.65], "O44": [5.05, 3.35, 7.6], "O45": [1.65, -0.68, 7.37], "O46": [10.28, 8.83, 8.97], "O47": [7.56, 2.29, 10.46], "O48": [0.55, 8.2, 6.96], "O49": [7.33, 4.76, 2.15], "O54": [8.47, -0.67, 2.75], "O58": [7.87, 4.24, 8.82], "O60": [8.7, 3.41, 6.2], "O65": [11.39, 5.99, 8.96], "O67": [9.44, 2.1, 8.61], "O68": [11.34, 5.97, 11.56], "O70": [12.18, 10.46, 9.47], "O71": [4.75, 2.11, 5.38], "O72": [7.16, 2.17, 1.81], "O73": [10.89, 10.88, 7.16], "O74": [6.27, 6.32, 11.64], "O76": [9.76, 3.89, 10.51], "O77": [5.39, 1.01, 0.2], "O78": [3.42, -0.23, 5.49], "O79": [6.43, 10.8, 5.1], "O81": [6.89, 3.2, 4.2], "O82": [6.74, 9.06, 0.69], "O83": [4.99, 3.56, 2.47], "O84": [5.83, 9.07, 9.61], "O85": [4.51, 0.73, 3.3], "O87": [8.07, 0.31, 0.32], "O88": [1.74, 6.68, 5.1], "O89": [11.63, 3.94, 1.01], "O90": [6.66, 5.16, 6.7], "Si91": [6.59, 3.42, 2.64], "Si101": [5.3, 9.18, -0.04], "Si102": [7.34, 7.56, 0.69], "Si103": [11.35, 9.76, 8.2], "Si104": [6.93, 1.49, 0.37], "Si105": [8.7, 3.07, 9.62], "Si107": [4.71, 0.45, 4.87], "C109": [4.89, 7.35, 0.11]}}, {"charge": "+1", "unpaired_electrons": 1, "carriers": "on or beside the defect", "formation_energy_in_r2scan_ev": 2.31, "correction_included_in_hse06_ev": 0.31, "bonds_of_the_added_C": "O at 1.18, Si at 1.90 Å", "atoms_with_most_spin": [{"atom": "C109", "spin": 0.52}, {"atom": "O74", "spin": 0.25, "from_the_added_atom_angstrom": 1.2, "bonds": "C at 1.18, Hf at 2.35 Å"}], "other_minima": [{"uncorrected_energy_over_this_in_hse06_ev": 0.19, "unpaired_electrons": 1}], "unpaired_electrons_tried_in_either_method": [1], "starts": {"HSE06": 2, "r²SCAN": 42}, "largest_force_ev_per_angstrom": 0.054, "relaxed_positions_of_atoms_that_moved_over_0.15_angstrom": {"Hf2": [8.8, 5.42, 6.19], "Hf4": [2.57, 8.61, 6.28], "Hf7": [3.52, 2.56, 3.24], "Hf15": [11.35, 4.29, 10.12], "Hf16": [1.47, 0.49, 5.76], "Hf17": [5.85, 4.74, 9.01], "O25": [3.53, 7.8, -0.41], "O29": [1.2, 7.61, 10.13], "O32": [4.95, 6.45, 8.52], "O35": [7.94, 7.13, 2.05], "O36": [8.66, 7.43, 10.71], "O38": [8.14, 5.99, 4.48], "O45": [1.73, -0.67, 7.44], "O46": [10.31, 8.98, 8.89], "O48": [0.6, 8.25, 6.93], "O51": [9.91, 5.48, 2.72], "O59": [1.81, 4.7, 10.04], "O61": [4.16, 4.71, 10.07], "O65": [11.29, 6.06, 8.88], "O68": [10.93, 5.89, 11.52], "O70": [12.23, 10.5, 9.48], "O73": [11.18, 10.97, 7.04], "O74": [6.46, 4.41, 11.26], "O76": [9.43, 4.06, 9.8], "O78": [3.38, -0.19, 5.58], "O83": [5.04, 3.64, 2.75], "O85": [4.52, 0.89, 3.49], "Si93": [3.0, 3.8, 10.73], "Si102": [7.29, 7.37, 0.61], "Si103": [11.45, 9.84, 8.15], "Si107": [4.71, 0.51, 5.04], "Si108": [8.35, 5.82, 2.91], "C109": [6.54, 5.78, -0.13]}}, {"charge": "0", "unpaired_electrons": 0, "carriers": "on or beside the defect", "lowest_of_the_charges_tried_at_fermi_levels": "above 3.04 eV and below 4.09 eV", "formation_energy_in_r2scan_ev": 4.25, "bonds_of_the_added_C": "O at 1.24, Si at 1.85, Hf at 2.15 Å", "unpaired_electrons_tried_in_either_method": [0, 2], "starts": {"HSE06": 1, "r²SCAN": 31}, "largest_force_ev_per_angstrom": 0.034, "relaxed_positions_of_atoms_that_moved_over_0.15_angstrom": {"O25": [3.28, 6.68, 0.14], "O36": [8.77, 7.4, 10.44], "O66": [4.2, 10.05, 0.71], "O74": [6.9, 5.73, 10.77], "O82": [6.32, 8.38, 0.71], "O84": [5.84, 9.04, 9.7], "Si101": [5.03, 8.92, -0.04], "C109": [3.68, 7.71, -0.42]}}, {"charge": "−1", "unpaired_electrons": 1, "carriers": "on or beside the defect", "formation_energy_in_r2scan_ev": 7.56, "correction_included_in_hse06_ev": 0.04, "bonds_of_the_added_C": "O at 1.34, Si at 1.83, Hf at 2.17, Hf at 2.57 Å", "atoms_with_most_spin": [{"atom": "C109", "spin": 0.52}, {"atom": "O25", "spin": 0.22, "from_the_added_atom_angstrom": 1.3, "bonds": "C at 1.34, Hf at 2.10 Å"}], "unpaired_electrons_tried_in_either_method": [1, 3], "starts": {"HSE06": 2, "r²SCAN": 33}, "largest_force_ev_per_angstrom": 0.026, "relaxed_positions_of_atoms_that_moved_over_0.15_angstrom": {"Hf6": [1.05, 9.46, -0.18], "Hf7": [3.48, 2.66, 3.21], "Hf16": [1.45, 0.53, 5.83], "O20": [2.34, 2.33, 4.94], "O23": [10.35, 0.83, 1.6], "O25": [2.97, 6.81, 0.19], "O29": [1.08, 7.54, 9.9], "O33": [0.8, 5.87, 1.85], "O35": [7.89, 6.86, 1.81], "O36": [8.69, 7.59, 10.7], "O45": [1.81, -0.66, 7.46], "O46": [10.32, 9.07, 8.8], "O48": [0.63, 8.29, 6.87], "O49": [7.58, 4.36, 2.35], "O66": [4.36, 10.23, 0.85], "O70": [12.33, 10.46, 9.49], "O71": [4.84, 2.02, 5.94], "O75": [2.13, 4.33, 3.52], "O77": [5.46, 1.36, 0.22], "O78": [3.37, -0.18, 5.58], "O80": [10.5, 9.5, 0.38], "O83": [5.08, 3.64, 2.71], "O85": [4.55, 1.04, 3.59], "Si94": [2.27, 5.35, 2.21], "Si101": [4.8, 8.91, 0.05], "Si103": [11.54, 9.88, 8.13], "Si107": [4.69, 0.57, 5.11], "C109": [3.2, 8.07, -0.21]}}, {"charge": "−2", "unpaired_electrons": 0, "carriers": "on or beside the defect", "formation_energy_in_r2scan_ev": 11.2, "correction_included_in_hse06_ev": 0.49, "bonds_of_the_added_C": "O at 1.42, Si at 1.78, Hf at 2.05 Å", "unpaired_electrons_tried_in_either_method": [0, 2], "starts": {"HSE06": 1, "r²SCAN": 24}, "largest_force_ev_per_angstrom": 0.017, "relaxed_positions_of_atoms_that_moved_over_0.15_angstrom": {"Hf4": [2.87, 8.49, 6.03], "Hf7": [3.51, 2.65, 3.46], "Hf12": [5.58, 7.05, 6.96], "O22": [9.44, 7.29, 6.83], "O25": [3.45, 7.84, -0.4], "O27": [7.05, 8.2, 6.54], "O28": [2.38, 6.88, 7.6], "O29": [1.17, 7.65, 10.14], "O32": [4.77, 6.27, 8.71], "O33": [0.72, 5.92, 1.81], "O34": [4.19, 8.3, 4.55], "O37": [-0.5, 2.75, 3.18], "O42": [6.15, 10.81, 7.93], "O44": [4.85, 3.83, 7.59], "O52": [3.7, 4.33, 4.94], "O57": [8.55, 10.09, 6.96], "O62": [3.25, 6.05, 2.89], "O64": [1.49, 4.29, 6.61], "O66": [4.19, 10.05, 0.72], "O68": [10.98, 5.93, 11.4], "O69": [11.09, 9.54, 3.66], "O71": [4.79, 1.93, 5.97], "O75": [1.76, 4.02, 3.28], "O81": [6.71, 3.33, 4.57], "O83": [5.02, 3.47, 2.55], "O85": [4.4, 0.87, 3.69], "O88": [1.89, 6.49, 5.03], "O90": [6.93, 5.38, 7.07], "Si94": [2.09, 5.19, 2.21], "Si99": [8.59, 8.57, 6.31], "Si103": [11.88, 9.87, 7.99], "Si106": [3.36, 5.9, 4.53], "C109": [4.5, 7.08, 5.22]}}, {"charge": "−3", "unpaired_electrons": 1, "carriers": "on or beside the defect", "lowest_of_the_charges_tried_at_fermi_levels": "above 4.09 eV", "formation_energy_in_r2scan_ev": 13.81, "correction_included_in_hse06_ev": 0.53, "bonds_of_the_added_C": "Si at 1.83, Si at 1.92, Hf at 2.19, Hf at 2.63 Å", "atoms_with_most_spin": [{"atom": "C109", "spin": 0.72}, {"atom": "O59", "spin": 0.11, "from_the_added_atom_angstrom": 2.4, "bonds": "Si at 1.75, Hf at 2.24, Hf at 2.25 Å"}], "other_minima": [{"uncorrected_energy_over_this_in_hse06_ev": 0.22, "unpaired_electrons": 1}], "unpaired_electrons_tried_in_either_method": [1], "starts": {"HSE06": 2, "r²SCAN": 35}, "largest_force_ev_per_angstrom": 0.037, "relaxed_positions_of_atoms_that_moved_over_0.15_angstrom": {"Hf3": [0.54, 6.09, 6.72], "Hf4": [2.53, 8.46, 6.25], "Hf6": [1.06, 9.45, -0.14], "Hf7": [3.39, 2.86, 3.14], "Hf8": [0.67, 1.84, 1.29], "Hf10": [3.68, 1.05, 0.1], "Hf13": [10.49, 7.6, 10.26], "Hf14": [1.6, 0.63, 9.06], "Hf16": [1.6, 0.47, 5.64], "Hf17": [5.59, 4.55, 9.65], "O19": [1.18, 11.34, 3.36], "O20": [2.41, 2.31, 4.96], "O21": [1.43, 9.18, 1.78], "O22": [9.11, 7.27, 6.73], "O23": [10.69, 0.84, 1.5], "O24": [2.57, 3.98, 1.46], "O25": [3.13, 8.56, -0.69], "O26": [11.85, 2.45, 9.54], "O27": [6.64, 7.87, 6.12], "O28": [2.45, 6.7, 7.55], "O29": [1.12, 7.45, 10.08], "O30": [8.71, 8.87, 4.61], "O33": [0.93, 5.9, 1.7], "O34": [3.98, 7.38, 5.18], "O35": [7.68, 6.86, 1.78], "O36": [8.57, 7.42, 10.67], "O37": [0.36, 2.89, 2.94], "O42": [5.9, 10.83, 7.56], "O44": [4.84, 3.76, 7.83], "O45": [1.73, -0.69, 7.34], "O46": [10.23, 8.97, 8.89], "O47": [8.04, 2.49, 11.07], "O48": [0.54, 8.21, 6.92], "O49": [7.66, 4.34, 2.38], "O50": [1.81, -0.04, 11.19], "O51": [9.97, 5.6, 2.58], "O52": [4.08, 5.08, 5.59], "O53": [1.86, 9.39, 4.59], "O54": [8.79, -0.63, 2.79], "O56": [3.98, 10.96, 9.15], "O57": [8.17, 9.81, 6.9], "O58": [7.16, 3.49, 8.83], "O59": [2.08, 4.52, 9.79], "O61": [4.57, 3.01, 10.54], "O63": [2.36, 2.19, 10.81], "O64": [1.48, 4.28, 6.66], "O65": [11.22, 6.1, 8.86], "O66": [4.35, 10.31, 0.63], "O67": [9.2, 1.78, 8.76], "O70": [12.31, 10.35, 9.46], "O71": [4.89, 2.06, 6.02], "O73": [11.05, 10.98, 7.19], "O74": [6.83, 5.43, 10.89], "O75": [2.29, 4.52, 4.01], "O76": [9.56, 4.15, 9.79], "O77": [5.65, 1.17, 0.14], "O78": [3.5, -0.11, 5.44], "O79": [6.48, 10.87, 5.02], "O80": [10.52, 9.49, 0.42], "O82": [5.71, 8.03, 0.48], "O83": [5.09, 3.76, 2.7], "O84": [5.74, 9.12, 9.58], "O85": [4.64, 1.33, 3.56], "O86": [2.67, 1.54, 1.83], "O87": [8.21, 0.33, 0.5], "O88": [1.68, 6.7, 5.11], "O90": [6.8, 5.29, 6.68], "Si92": [7.1, 10.94, 6.52], "Si93": [3.12, 3.7, 10.95], "Si94": [2.57, 5.67, 1.64], "Si95": [9.44, -0.2, 1.39], "Si98": [4.93, 9.87, 8.38], "Si99": [8.16, 8.41, 6.07], "Si101": [4.68, 9.03, -0.25], "Si102": [7.03, 7.08, 0.3], "Si103": [11.42, 9.78, 8.17], "Si104": [7.11, 1.53, 0.68], "Si105": [8.52, 2.94, 9.6], "Si106": [3.08, 5.99, 4.52], "Si107": [4.78, 0.73, 5.02], "C109": [3.36, 5.78, -0.01]}}]}